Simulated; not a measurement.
{"material": "amorphous SiO₂/largely crystalline HfO₂ with an oxide layer of 50% Ba and 50% Rb", "family": "dipole layers between amorphous silica and largely crystalline hafnia", "design": {"dopant": "Ba", "codopant": "Rb", "share": 50}, "added_cations_1e14_per_cm2": {"Ba": 3.63, "Rb": 3.63}, "method": "Learned potentials made this structure. NEP89 quenched the two films, and PET-MAD relaxed them, and then, with every mass set to 25 u, melted the middle of the stack at 5000 K, held it at 3200 K for 4.5 ps, cooled it to 1400 K in 9 ps and then to 100 K, and relaxed it. r²SCAN at 500 eV (PAW, Γ point, dipole correction) then relaxed it for up to 12 steps, towards 0.12 eV/Å. Atoms tagged 0 stayed where the potentials put them, and those tagged 2 moved as one body. The undoped stacks' and crystalline oxides' values were calculated beforehand in the DFT code, with the same PAW files. A threshold shift is the vacuum step of a blank, which is the same stack with a layer of HfO₂, less this stack's.", "check_against_measurements": "This method missed its check: for six elements, differences between mean shifts were 0.32 V off, where 0.25 was allowed and predicting no change gives 0.44. That supports a large change's direction, and not its size. The other quantities are unchecked. No measured shift was compared for Ba. No measured shift was compared for Rb.", "limits": "There is no silicon channel, gate metal or fixed charge, and the layer was put at the interface by hand. The potentials have no explicit long-range electrostatics. PET-MAD's energies favour large dipoles more than r²SCAN's do, so it probably exaggerates differences between layers. The slab's free faces can set its gap. The melt's height is fixed by an assumed volume for each oxide, which the added thickness mostly repeats.", "note": "This is one small glass. Its step scatters from glass to glass by 0.6 to 1.2 V, depending on the layer, so only the mean of many is a prediction. A state's shares are as the DFT code divides it among the atoms, and another division would give other shares.", "zero_of_the_shifts": "The blank only adds HfO₂ to HfO₂, which should shift nothing, yet its vacuum step lies 0.26 ± 0.05 V from that of the stack with no layer, for an unknown cause. So the zero of these shifts is unsure by about that much, and those from the blank were mostly more negative than the measured ones.", "threshold_shift_of_all_cells_V": {"mean": -1.64, "standard_error": 0.106, "cells": 126, "mean_from_the_stack_with_no_layer": -1.378}, "r2SCAN": {"vacuum_step_hafnia_less_silica_eV": -0.227, "slab_gap_eV": 4.081, "highest_filled_state_shares": {"O": 0.93, "Si": 0.05, "Hf": 0.0, "Ba": 0.0, "Rb": 0.02}, "lowest_empty_state_shares": {"O": 0.61, "Si": 0.11, "Hf": 0.02, "Ba": 0.09, "Rb": 0.17}, "threshold_shift_V": -1.602, "largest_force_left_eV_per_angstrom": 0.115, "dopants": {"Ba": {"effective_coordination_number": 5.23, "oxygen_bond_angstrom": 2.653, "share_of_its_oxygens_on_Si": 0.47, "share_of_its_oxygens_on_Hf": 0.74}, "Rb": {"effective_coordination_number": 3.95, "oxygen_bond_angstrom": 2.897, "share_of_its_oxygens_on_Si": 0.83, "share_of_its_oxygens_on_Hf": 0.44}}, "Si_O_Si_bridges": 43, "oxygens_on_one_Si": 10, "O_O_bonds": 0}, "structure_from_the_learned_potentials": {"cell_angstrom": [10.5, 10.5, 30.0], "elements": "O O Si O O Si O O O O Si Si O Si O O Si Si Si O Si O O O Si Si O O O O Si Si O O O O Si O O O O O Si O Si Si O Si O O O O Si O O O O O O O O Si O Si Si Si O O Si O O O O O Hf O O O O O O Hf Hf Hf Hf O Hf Hf O O O O O O O Hf O Hf O O O O O O Hf O Hf Hf O O Hf O Hf O O O O O Hf Hf Hf O O Hf O O O Hf O O O Hf Hf O O Hf O O O O Hf Hf O O O Ba Rb Ba Rb Ba O Rb O O O Ba O Rb", "tags": "10011100110111100111001010010100011010000001010000110001011001111111010121122121211112211111222221211221122211222122111111112222111221221211222211111111111111", "positions_angstrom": [[0.145, 8.978, 10.155], [4.109, 6.675, 7.557], [1.584, 4.051, 8.08], [9.209, 9.14, 12.33], [4.54, 6.455, 10.988], [1.724, 2.939, 10.628], [2.352, 7.379, 5.804], [8.678, 5.124, 7.697], [1.961, 1.647, 9.649], [8.85, 3.362, 9.79], [1.629, 8.667, 6.524], [8.239, 3.23, 13.433], [5.808, 1.433, 14.998], [1.683, 8.62, 9.765], [5.137, 1.851, 12.63], [1.655, 8.47, 8.15], [7.398, 9.168, 8.613], [4.927, 0.895, 16.332], [9.366, 9.728, 10.881], [2.954, 2.9, 11.668], [3.836, 0.393, 6.382], [2.869, 3.189, 7.612], [5.422, 9.973, 16.99], [0.127, 3.354, 7.916], [2.8, 4.722, 14.024], [7.943, 5.652, 6.333], [7.91, 9.407, 5.513], [2.084, 7.352, 10.71], [6.96, 10.434, 7.693], [2.796, 5.659, 15.307], [5.672, 6.67, 7.976], [6.789, 10.482, 6.072], [5.194, 10.15, 5.832], [2.825, 9.775, 10.036], [5.351, 2.155, 17.314], [5.534, 3.272, 6.738], [3.238, 6.92, 11.882], [0.074, 8.82, 6.036], [6.182, 8.06, 8.672], [6.534, 6.389, 6.645], [7.602, 4.289, 5.461], [2.514, 9.981, 6.13], [3.943, 3.288, 6.382], [4.512, 1.329, 10.293], [9.007, 8.393, 6.239], [5.418, 2.664, 14.008], [3.984, 0.674, 7.987], [2.973, 6.073, 6.551], [8.116, 2.613, 7.364], [3.692, 1.853, 5.628], [0.326, 2.838, 11.433], [1.728, 4.266, 9.699], [9.042, 3.619, 8.211], [3.614, 4.779, 5.728], [7.008, 1.477, 5.428], [5.317, 3.889, 10.93], [8.846, 6.849, 5.686], [3.504, 8.072, 12.931], [8.214, 2.346, 12.066], [8.65, 8.45, 7.837], [5.913, 5.393, 8.945], [3.284, 0.714, 9.431], [9.6, 0.8, 10.512], [9.35, 2.318, 10.935], [4.525, 2.573, 11.328], [5.781, 5.445, 10.604], [2.692, 5.526, 12.603], [7.112, 5.916, 11.312], [7.038, 2.917, 6.198], [7.914, 9.456, 10.094], [1.665, 5.462, 7.302], [4.178, 3.706, 14.208], [0.492, 6.075, 24.566], [9.333, 4.094, 18.758], [2.711, 4.368, 20.371], [8.133, 7.817, 22.557], [5.412, 0.821, 22.752], [1.554, 2.621, 20.627], [8.177, 2.565, 24.512], [1.3, 0.865, 18.808], [0.487, 2.576, 24.571], [5.036, 9.599, 19.044], [2.675, 7.76, 20.522], [10.33, 3.734, 15.198], [5.256, 6.281, 18.984], [0.485, 9.578, 24.572], [6.885, 4.316, 24.139], [8.143, 7.699, 20.335], [6.291, 8.147, 19.642], [5.274, 6.47, 17.11], [3.425, 0.816, 15.827], [7.099, 5.791, 19.649], [8.133, 4.314, 22.554], [8.177, 9.562, 24.518], [5.412, 4.321, 22.749], [1.635, 7.827, 24.143], [0.162, 0.823, 22.755], [2.524, 0.824, 20.447], [2.882, 7.832, 22.556], [0.361, 2.703, 16.807], [3.888, 0.835, 18.977], [8.132, 0.813, 22.559], [5.412, 7.824, 22.751], [9.423, 2.537, 20.895], [5.28, 2.376, 19.327], [0.16, 7.826, 22.756], [4.297, 2.572, 23.038], [6.883, 7.817, 24.142], [9.787, 5.406, 15.843], [4.408, 4.289, 19.037], [1.633, 0.826, 24.146], [8.182, 6.061, 24.512], [9.548, 2.57, 23.041], [4.052, 2.503, 20.936], [5.736, 2.569, 24.566], [2.928, 9.578, 24.517], [6.976, 2.84, 20.224], [9.014, 9.607, 20.878], [8.322, 4.368, 20.379], [0.127, 9.667, 18.847], [0.238, 2.634, 18.879], [1.586, 3.643, 14.186], [1.672, 4.099, 18.662], [8.17, 0.962, 20.406], [2.883, 4.324, 22.553], [2.933, 6.076, 24.507], [2.93, 2.579, 24.515], [9.55, 6.07, 23.04], [8.908, 2.367, 14.626], [6.401, 0.48, 19.614], [4.126, 6.149, 20.894], [9.546, 9.573, 23.044], [6.882, 0.816, 24.144], [9.262, 0.842, 18.735], [5.739, 6.07, 24.563], [4.3, 6.073, 23.035], [9.301, 6.115, 20.947], [0.162, 4.321, 22.755], [1.63, 6.126, 20.316], [1.416, 9.384, 20.409], [1.638, 4.324, 24.141], [4.296, 9.573, 23.042], [5.735, 9.569, 24.57], [2.883, 0.83, 22.56], [6.709, 3.622, 13.834], [3.342, 8.057, 16.017], [1.818, 0.673, 13.627], [3.025, 3.338, 16.748], [5.768, 9.4, 11.998], [9.475, 6.42, 11.675], [3.757, 7.914, 18.806], [7.186, 6.035, 15.324], [4.016, 9.582, 20.903], [9.185, 8.137, 18.756], [1.024, 8.771, 17.417], [0.243, 6.227, 17.926], [9.185, 4.513, 13.325], [8.339, 0.216, 16.141]]}, "structure_after_r2SCAN": {"cell_angstrom": [10.5, 10.5, 30.0], "elements": "O O Si O O Si O O O O Si Si O Si O O Si Si Si O Si O O O Si Si O O O O Si Si O O O O Si O O O O O Si O Si Si O Si O O O O Si O O O O O O O O Si O Si Si Si O O Si O O O O O Hf O O O O O O Hf Hf Hf Hf O Hf Hf O O O O O O O Hf O Hf O O O O O O Hf O Hf Hf O O Hf O Hf O O O O O Hf Hf Hf O O Hf O O O Hf O O O Hf Hf O O Hf O O O O Hf Hf O O O Ba Rb Ba Rb Ba O Rb O O O Ba O Rb", "tags": "10011100110111100111001010010100011010000001010000110001011001111111010121122121211112211111222221211221122211222122111111112222111221221211222211111111111111", "positions_angstrom": [[0.169, 9.201, 10.127], [4.109, 6.675, 7.557], [1.584, 4.051, 8.08], [9.163, 9.15, 12.298], [4.483, 6.416, 10.887], [1.757, 3.029, 10.655], [2.352, 7.379, 5.804], [8.678, 5.124, 7.697], [2.014, 1.728, 9.7], [8.847, 3.394, 9.806], [1.629, 8.667, 6.524], [8.297, 3.578, 13.677], [5.586, 1.979, 15.377], [1.684, 8.729, 9.754], [5.064, 2.102, 12.871], [1.655, 8.47, 8.15], [7.398, 9.168, 8.613], [4.729, 1.722, 16.806], [9.354, 9.827, 10.895], [2.957, 3.059, 11.728], [3.836, 0.393, 6.382], [2.869, 3.189, 7.612], [5.179, 10.791, 17.48], [0.127, 3.354, 7.916], [2.893, 5.32, 14.221], [7.943, 5.652, 6.333], [7.91, 9.407, 5.513], [2.054, 7.459, 10.689], [6.96, 10.434, 7.693], [3.171, 6.38, 15.372], [5.672, 6.67, 7.976], [6.789, 10.482, 6.072], [5.194, 10.15, 5.832], [2.853, 9.843, 9.989], [5.305, 2.987, 17.715], [5.534, 3.272, 6.738], [3.302, 7.113, 11.795], [0.074, 8.82, 6.036], [6.182, 8.06, 8.672], [6.534, 6.389, 6.645], [7.602, 4.289, 5.461], [2.514, 9.981, 6.13], [3.943, 3.288, 6.382], [4.519, 1.41, 10.414], [9.007, 8.393, 6.239], [5.341, 3.051, 14.185], [3.984, 0.674, 7.987], [2.973, 6.073, 6.551], [8.116, 2.613, 7.364], [3.692, 1.853, 5.628], [0.364, 2.959, 11.473], [1.736, 4.32, 9.684], [9.042, 3.619, 8.211], [3.614, 4.779, 5.728], [7.008, 1.477, 5.428], [5.387, 3.916, 10.978], [8.846, 6.849, 5.686], [3.735, 8.354, 12.644], [8.36, 2.691, 12.303], [8.65, 8.45, 7.837], [5.913, 5.393, 8.945], [3.336, 0.787, 9.471], [9.473, 0.936, 10.709], [9.349, 2.484, 11.062], [4.528, 2.675, 11.453], [5.79, 5.48, 10.602], [2.684, 5.867, 12.708], [7.12, 5.991, 11.283], [7.038, 2.917, 6.198], [7.934, 9.53, 10.064], [1.665, 5.462, 7.302], [4.149, 4.149, 14.322], [0.406, 6.98, 25.052], [9.239, 4.919, 19.228], [2.627, 5.263, 20.823], [8.046, 8.721, 23.043], [5.326, 1.726, 23.238], [1.478, 3.536, 21.062], [8.091, 3.469, 24.998], [1.215, 1.709, 19.313], [0.401, 3.48, 25.057], [4.95, 10.493, 19.568], [2.573, 8.649, 20.997], [10.258, 4.437, 15.536], [5.193, 7.163, 19.519], [0.399, 10.482, 25.058], [6.799, 5.22, 24.625], [8.058, 8.591, 20.835], [6.208, 9.027, 20.147], [5.156, 7.234, 17.621], [3.206, 1.789, 16.394], [7.044, 6.673, 20.127], [8.046, 5.218, 23.04], [8.091, 10.466, 25.003], [5.326, 5.225, 23.235], [1.548, 8.731, 24.629], [0.076, 1.728, 23.241], [2.452, 1.733, 20.944], [2.796, 8.737, 23.042], [0.309, 3.559, 17.222], [3.809, 1.739, 19.459], [8.046, 1.717, 23.045], [5.326, 8.728, 23.237], [9.342, 3.432, 21.393], [5.2, 3.259, 19.781], [0.074, 8.73, 23.242], [4.21, 3.476, 23.524], [6.797, 8.721, 24.628], [9.663, 6.102, 16.147], [4.342, 5.163, 19.517], [1.546, 1.73, 24.632], [8.096, 6.965, 24.998], [9.462, 3.475, 23.526], [3.987, 3.392, 21.406], [5.65, 3.474, 25.052], [2.842, 10.482, 25.002], [6.895, 3.725, 20.69], [8.969, 10.502, 21.353], [8.255, 5.239, 20.873], [0.056, 10.514, 19.428], [0.194, 3.5, 19.29], [1.573, 4.439, 14.635], [1.608, 5.004, 19.075], [8.096, 1.869, 20.892], [2.797, 5.228, 23.039], [2.847, 6.98, 24.993], [2.844, 3.483, 25.001], [9.464, 6.974, 23.526], [8.989, 2.839, 14.944], [6.346, 1.371, 20.037], [4.033, 7.038, 21.368], [9.46, 10.477, 23.529], [6.795, 1.72, 24.629], [9.199, 1.732, 19.236], [5.653, 6.974, 25.049], [4.214, 6.977, 23.52], [9.223, 7.005, 21.416], [0.076, 5.225, 23.241], [1.541, 7.021, 20.747], [1.337, 10.285, 20.986], [1.551, 5.228, 24.627], [4.209, 10.478, 23.528], [5.649, 10.473, 25.056], [2.797, 1.734, 23.046], [6.718, 3.878, 13.977], [3.319, 8.75, 16.652], [1.661, 1.622, 14.185], [3.034, 4.365, 17.143], [5.958, 9.632, 12.164], [9.471, 6.592, 11.739], [3.714, 8.783, 19.304], [6.833, 6.262, 15.74], [3.937, 10.487, 21.383], [9.049, 9.044, 19.228], [1.036, 9.484, 18.131], [-0.03, 7.045, 18.361], [9.149, 4.932, 13.597], [8.016, 1.101, 16.851]]}, "run_times": ["melt and quench of 2 cells with the learned potential PET-MAD, 64 runs (158 atoms): 2,030 to 7,822 s each on 4 vCPUs (AMD EPYC, Intel Xeon).", "r²SCAN relaxation, 126 runs (158 atoms): 132 to 1,208 s each on 16 vCPUs (AMD EPYC, Intel Xeon).", "HSE06 single point, 4 runs (158 atoms): 403 to 913 s each on 16 vCPUs (AMD EPYC, Intel Xeon)."]}